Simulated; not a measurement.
{"formula": "PtZnAl4", "space_group": "I4_1/amd", "property": "relaxed structure and formation energy", "method": {"name": "r²SCAN", "program": "dft", "known_error": "On alloys and other crystals with few anions or none in our tests, it missed measured formation enthalpies by 0.05 eV per atom and volumes by 1.5% on average. Its competing phases and elements may have used any of our builds. Put on one zero, their energies agreed within 0.13 meV per atom in nine of ten, but about one magnetic run in fifty ended in another state."}, "notes": ["A learned potential took the relaxation's first steps, and DFT finished it. No distortion of lower symmetry was looked for, except any that an order of spins or orbitals brings, so the crystal may be unstable against one.", "The values with spin–orbit coupling rest on a further run, with no atom moved. All the others leave it out.", "The hull is built from a list of measured and predicted phases of these elements, in the same method. Most of those were relaxed by a learned potential and then loosely by DFT, which in a few left the potential's cell as it was.", "In our tests the cohesive energies of 22 transition metals missed by 0.4 eV per atom on average, and a compound carries its elements' errors in proportion.", "The states at the Fermi level are averaged over about 0.1 eV.", "The formation energy is relative to fcc Pt, hcp Zn and fcc Al.", "Our list of phases has no other structure of this formula, so none was compared."], "values": {"formation_energy_eV_per_atom": -0.519, "energy_above_hull_meV_per_atom": 0, "cohesive_energy_eV_per_atom": 4.11, "band_gap_eV": 0.0, "states_at_fermi_level_per_eV_per_atom": 0.31, "unenhanced_sommerfeld_coefficient_mJ_per_K2_per_mol_of_atoms": 0.73, "density_g_per_cm3": 5.94, "volume_Å3_per_atom": 17.16, "magnetic_order": "none", "formation_energy_with_spin_orbit_eV_per_atom": -0.519, "band_gap_with_spin_orbit_eV": 0.0, "states_at_fermi_level_with_spin_orbit_per_eV_per_atom": 0.29, "dimensions_of_bonding": 3, "is_polar": false, "nearest_neighbours_Å": {"Pt–Al": 2.54, "Zn–Al": 2.57}, "neighbours": {"Pt": "8 Al at 2.54 Å [cube]", "Zn": "8 Al at 2.57 Å [cube]", "Al": "2 Pt at 2.54 Å, 2 Zn at 2.57 Å and 6 Al (1 at 2.90, 4 at 2.95 and 1 at 3.01 Å)"}, "lowest_mixture_of_other_formulas": [{"formula": "PtZn2Al6", "space_group": "Immm", "share_of_atoms": 0.75, "formation_energy_eV_per_atom": -0.349, "structure_is_by_analogy": true}, {"formula": "PtAl2", "space_group": "Fm-3m", "share_of_atoms": 0.25, "formation_energy_eV_per_atom": -0.966, "structure_is_from": "the Materials Project"}], "energy_above_that_mixture_meV_per_atom": -16}, "structure": {"origin_choice": 2, "cell": {"a": 5.905, "c": 11.812}, "sites": [["Pt", "4a", 0, 0.75, 0.125], ["Zn", "4b", 0, 0.25, 0.375], ["Al", "16f", 0.2453, 0, 0]], "relaxed_in": "r²SCAN", "before_relaxation": {"source": "a calculated one from the Alexandria database", "space_group": "Fddd", "origin_choice": 2, "cell": {"a": 8.387, "b": 8.481, "c": 11.852}, "sites": [["Pt", "8a", 0.125, 0.125, 0.125], ["Zn", "8b", 0.125, 0.125, 0.625], ["Al", "32h", 0.1228, 0.3724, 0.2489]]}}, "notes_on_the_results": {"notes": ["The crystal's relaxation began in space group Fddd with 12 atoms in the primitive cell, and ended within 0.03 Å of the higher symmetry of space group I4_1/amd.", "The relaxed crystal is itself among the listed phases, one from Alexandria.", "No lower state came from starting with parallel spins."]}, "run_times": {"relaxation_and_ground_state": ["The learned potential PET-MAD, first guess at the structure, which DFT may not use (12 atoms): 11 s on 4 vCPUs (AMD EPYC).", "r²SCAN single point, 5 runs (12 atoms): from 9 s (147 k-points, light settings) to 15 s (147 k-points, spin-polarised, light settings) on 4 vCPUs (AMD EPYC), summing to 61 s.", "r²SCAN relaxation (12 atoms, 200 k-points, 6 steps): 8 s on 16 vCPUs (AMD EPYC).", "r²SCAN single point with band energies (12 atoms, 245 k-points, bands at 105 k-points): 7 s on 16 vCPUs (AMD EPYC).", "r²SCAN single point with density of states (12 atoms, 5×5×5 k-mesh, 10×10×10 k-mesh for the density of states): 8 s on 16 vCPUs (AMD EPYC).", "r²SCAN+SOC single point with density of states (12 atoms, 5×5×5 k-mesh, 10×10×10 k-mesh for the density of states): 17 s on 16 vCPUs (AMD EPYC).", "Together these used 15 vCPU-minutes."]}}